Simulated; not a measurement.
{"formula": "Zr2Pd3Zn", "space_group": "P4mm", "property": "orbital make-up of the electronic states", "method": {"name": "r²SCAN, with Löwdin's projections of the states", "program": "our DFT code", "known_error": "In our tests on 61 crystals, our DFT code and VASP agreed within 0.05 eV on a centre and 1 point on a share nine times in ten, but another choice of orbitals often changes a share by 10 to 60% of itself, and typically moves a centre by 0.1 eV, or by 0.3 for an early metal's d and 0.7 for a metal's p."}, "notes": ["Our DFT code projects the states on free atoms' orbitals, made orthogonal by Löwdin's method, and our own script averages over energy, so counts and shares are approximate.", "A shell's centre is the mean energy of the middle 80% of its filled states, over all its element's atoms, and its marks are the means around their 10% and 90% points. Its count includes its share of the bonds, so a formally empty shell has one too.", "In our tests against measurement (in arXiv:1505.05245 and arXiv:2007.11150), r²SCAN put the d states of Zn and Cd 1.6 to 3.2 eV too high.", "Energies are from the Fermi level, and states are counted down to −12 eV, or −17 for Zr 4d and Zn 3d. A shell may have gaps between its marks, so its centre is a mean and needn't be a level. Weight in a distant band can pull a mark far out, and the centre too.", "Densities of states are of both spins, and are converged to about 5%, except beside narrow peaks and in dips. Those at the Fermi level are averaged over about 0.1 eV, so beside a steep edge they take in its tail.", "The rest of the states lies in shells that aren't named, such as most elements' outer s, or in no orbital, as between the atoms. Most metals' empty p shells aren't projected on, so their neighbours' counts and shares take in part of that weight."], "values": {"filled_shells": {"Zr 4d": {"electrons_per_atom": 3.0, "centre_eV": -2.61, "lower_mark_eV": -5.1, "upper_mark_eV": -0.5}, "Pd 4d": {"electrons_per_atom": 9.2, "centre_eV": -3.54, "lower_mark_eV": -4.8, "upper_mark_eV": -2.2}, "Zn 3d": {"electrons_per_atom": 9.9, "centre_eV": -7.59, "lower_mark_eV": -7.7, "upper_mark_eV": -7.4}}, "states_at_the_fermi_level_per_eV_per_atom": 0.49, "mean_states_per_eV_per_atom_in_ranges_from_the_fermi_level": {"−1.5 to 0 eV": 0.5, "−0.3 to 0 eV": 0.45, "0 to 0.3 eV": 0.47, "0 to 1.5 eV": 0.6}, "shares_at_the_fermi_level_percent": {"Zr 4d": 55, "Pd 4d": 14, "the rest": 30}, "states_at_the_fermi_level_per_eV_per_atom_of_its_element": {"Zr 4d": 0.81, "Pd 4d": 0.14, "Zn 3d": 0.01}}, "structure": {"cell": {"a": 3.464, "c": 8.568}, "sites": [["Zr", "1a", 0, 0, 0], ["Zr", "1b", 0.5, 0.5, 0.485], ["Pd", "1a", 0, 0, 0.3316], ["Pd", "1a", 0, 0, 0.672], ["Pd", "1b", 0.5, 0.5, 0.1458], ["Zn", "1b", 0.5, 0.5, 0.8172]], "relaxed_in": "r²SCAN", "starting_structure": "a calculated one from the Open Quantum Materials Database"}, "ground_state": {"method": "r²SCAN", "program": "our DFT code", "energy_above_hull_meV_per_atom": 0, "magnetic_order": "none"}, "notes_on_the_results": {"notes": ["Within 1.5 eV of the Fermi level the density of states, per eV and atom and averaged over about 0.1 eV, is highest (1.04) at +1.15 eV. Within 1.5 eV of the Fermi level it is lowest (0.21) at +0.60 eV."]}, "run_times": {"this_property": ["Our DFT code, r²SCAN single point with density of states (6 atoms, 400 k-points, 2,888-point k-mesh for the density of states): 51 s on 4 vCPUs (AMD EPYC)."]}}